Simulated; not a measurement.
{"material": "Pm-3m Ni₃Si(111) on Im-3m K(111)", "family": "joints between two conductors", "design": {"substrate": "K", "film": "Ni3Si", "fit": 1}, "method": "One abrupt interface between two stoichiometric slabs in vacuum, at 0 K, with the film strained to the substrate. Indices are on the axes of each space group's standard setting. Each crystal was relaxed beforehand in r²SCAN+rVV10 in VASP. The learned potential PET-MAD ranked its faces and endings, and with D3 chose the arrangement, and but for magnetic metals and some other magnets set the film's thinning and inner displacements and each slab's far face, which DFT holds as they are. r²SCAN+rVV10 in our DFT code (PAW, 480 eV, dipole correction) relaxed up to 6 Å on each side of the interface, and the same atoms of each slab alone, for up to three pairs of endings. The values are those of the pair with the highest work of separation less the cost of its two cuts, which is the potential's less what the bare slabs gain in DFT.", "check_against_measurements": {"summary": "The works were compared with published values for 30 pairs. The 6 pairs of solid elements, whose values rest on estimated surface energies, were 0.27 J/m² off (root mean square), but the 24 of a metal on a carbide, nitride or boride, mostly measured as liquid drops and then raised by 28% (the median by which the solid metals' calculated surface energies exceed their liquids' measured surface tensions), were 1.3 J/m² too high on average, and their differences hardly beat predicting none (1.15 against 1.26 J/m²). The work functions of 41 faces, nearly all of elements, were 0.31 eV off, and 0.11 eV too low on average. Works between other compounds, and the distance, are unchecked. About a fifth of the library was added after this comparison: most of its magnets, ordered alloys and semimetals, every crystal of over 24 atoms, and those with Pr, Nd or a noble gas.", "properties": {"work of separation": {"bar": "missed, with an error in a change of 1.18 J/m², against a bar of 0.45 and 1.44 for predicting no change", "least_change_taken_as_resolved": "1.45 J/m²"}, "contact potential": {"bar": "missed, with an error in a change of 0.41 eV, against a bar of 0.30 and 0.82 for predicting no change", "least_change_taken_as_resolved": "0.45 eV"}}}, "warnings": ["Nothing tests how far the two crystals would react in time, or whether this interface could be grown. Other faces, endings or oxygen contents can give very different values."], "caution": "Some of these results are doubtful; see the notes after them.", "substrate": {"formula": "K", "space_group": "Im-3m", "lattice_lengths_A": [5.304, 5.304, 5.304], "face": "(111)", "cells_in_the_ending": 1, "outer_planes_before_relaxing": "K, K at 1.5 Å", "bare_work_function_eV": 2.25}, "film": {"formula": "Ni3Si", "space_group": "Pm-3m", "lattice_lengths_A": [3.458, 3.458, 3.458], "face": "(111)", "cells_in_the_ending": 1, "outer_planes_before_relaxing": "Ni₃Si, Ni₃Si at 2.0 Å", "on_the_relaxed_bare_face": "each element's outermost atom lies at a depth of 0.0 Å for Si and 0.0 Å for Ni", "note": "The lattice lengths are the unstrained crystal's, and the bare levels the strained film's.", "bare_work_function_eV": 5.16}, "fit": "7 cells of Ni₃Si(111) on 3 of K(111), with [2-31] along [1-21], in 146.2 Å² and 192 atoms; the film is strained by +0.4% and +0.4% in the plane and −0.1% along its normal", "values": {"work_of_separation_J_per_m2": 1.29, "shortest_distance_across_A": 2.88, "contact_potential_eV": 2.91}, "standard_errors": {}, "definitions": {"work_of_separation_J_per_m2": "The energy to part the interface into two relaxed slabs, with the film still strained.", "shortest_distance_across_A": "The shortest distance between an atom of the substrate and one of the film.", "contact_potential_eV": "The film's work function less the substrate's, on the bare faces that join."}, "search": ["the learned potential PET-MAD, with D3's dispersion, relaxed 32 placings, and has a work of separation of 1.27 J/m² for this one", "Ni₃Si ends, before relaxing and in one cell of its face, in Ni₃Si, Ni₃Si at 2.0 Å"], "other_endings": [], "bonding": "shortest distance across 2.88 Å (Ni–K, the film's atom first); contacts within 1.17 times their covalent radii and 0.7 Å of both atoms' shortest: Ni–K 13.7 per nm² at 2.88–3.64 Å, Si–K 4.8 per nm² at 3.06–3.48 Å", "structure": {"cell_A": [[0.0, 12.992, 0.0], [-11.252, -6.496, 0.0], [0.0, 0.0, 35.84]], "symbols": "K K K K K K K K K K K K K K K K K K K K K K K K Ni Ni Ni Si Ni Ni Ni Si Ni Ni Ni Si Ni Ni Ni Si Ni Ni Ni Si Ni Ni Ni Si Ni Ni Ni Si Ni Ni Ni Si Ni Ni Ni Si Ni Ni Ni Si Ni Ni Ni Si Ni Ni Ni Si Ni Ni Ni Si Ni Ni Ni Si Ni Ni Ni Si Ni Ni Ni Si Ni Ni Ni Si Ni Ni Ni Si Ni Ni Ni Si Ni Ni Ni Si Ni Ni Ni Si Ni Ni Ni Si Ni Ni Ni Si Ni Ni Ni Si Ni Ni Ni Si Ni Ni Ni Si Ni Ni Ni Si Ni Ni Ni Si Ni Ni Ni Si Ni Ni Ni Si Ni Ni Ni Si Ni Ni Ni Si Ni Ni Ni Si Ni Ni Ni Si Ni Ni Ni Si Ni Ni Ni Si Ni Ni Ni Si Ni Ni Ni Si Ni Ni Ni Si Ni Ni Ni Si Ni Ni Ni Si Ni Ni Ni Si", "substrate_atoms": 24, "positions_from_the_learned_potential_A": [[-7.51, 4.33, 7.0], [-7.51, -0.0, 8.33], [-3.76, 2.16, 9.65], [-7.51, 4.33, 11.41], [-7.56, 0.01, 12.52], [-2.01, 0.97, 16.06], [-5.91, 2.94, 16.08], [-5.47, -1.4, 16.15], [-0.01, 4.33, 7.0], [-0.01, -0.0, 8.33], [-7.51, -4.33, 9.65], [-0.01, 4.33, 11.41], [-0.02, 0.01, 12.42], [-5.79, 7.47, 16.25], [-9.57, -3.13, 16.09], [-9.36, 5.47, 16.13], [-3.76, -2.17, 7.0], [-3.76, 6.49, 8.33], [-0.01, 8.66, 9.65], [-3.76, 10.82, 11.41], [-3.81, 6.55, 12.48], [-9.59, 1.0, 16.22], [-1.78, 9.58, 16.06], [-2.21, 5.11, 16.14], [-7.44, -3.66, 28.84], [-6.64, -1.37, 28.83], [-5.05, 9.79, 28.84], [-4.23, -0.89, 28.83], [-3.16, 0.04, 26.86], [-3.96, -2.28, 26.86], [-5.57, -0.42, 26.86], [-6.38, -2.75, 26.9], [-5.3, -1.82, 24.89], [-4.5, 0.5, 24.89], [-7.71, -2.28, 24.89], [-6.91, 0.04, 24.88], [-7.44, -3.67, 22.91], [-6.64, -1.35, 22.91], [-5.03, 9.79, 22.91], [-4.23, -0.89, 22.92], [-3.16, 0.04, 20.93], [-3.95, -2.27, 20.94], [-5.56, -0.4, 20.93], [-6.38, -2.74, 20.91], [-5.32, -1.83, 19.0], [-4.49, 0.52, 18.9], [-7.71, -2.28, 18.91], [-6.91, 0.06, 18.93], [-2.61, 10.26, 28.84], [-1.82, -0.44, 28.83], [-0.23, 10.72, 28.84], [-10.66, 6.54, 28.83], [-9.59, -5.52, 26.86], [-10.39, 5.14, 26.86], [-0.75, 0.5, 26.86], [-1.55, 11.17, 26.9], [-0.48, 12.1, 24.89], [-10.93, -5.07, 24.89], [-2.89, -1.35, 24.89], [-2.09, 0.97, 24.88], [-2.62, 10.24, 22.91], [-1.82, -0.43, 22.9], [-0.21, 10.71, 22.91], [-10.66, 6.53, 22.92], [-9.6, -5.52, 20.94], [-10.41, 5.14, 20.93], [-0.74, 0.5, 20.93], [-1.55, 11.18, 20.89], [-0.49, 12.11, 18.9], [-10.92, -5.05, 18.91], [-2.88, -1.35, 18.91], [-2.09, 0.97, 19.05], [-4.22, 5.62, 28.84], [-3.42, 7.91, 28.83], [-1.84, 6.08, 28.84], [-1.02, 8.39, 28.83], [-11.2, 2.83, 26.86], [-0.75, 7.0, 26.86], [-2.36, 8.86, 26.86], [-3.16, 6.53, 26.9], [-2.09, 7.46, 24.89], [-1.28, 9.78, 24.89], [-4.49, 7.0, 24.89], [-3.7, 9.32, 24.88], [-4.23, 5.6, 22.91], [-3.43, 7.92, 22.91], [-1.82, 6.07, 22.9], [-1.02, 8.39, 22.91], [-11.2, 2.81, 20.95], [-0.76, 6.99, 20.93], [-2.36, 8.84, 20.92], [-3.15, 6.54, 20.91], [-2.08, 7.46, 18.91], [-1.28, 9.81, 18.98], [-4.46, 7.01, 18.97], [-3.71, 9.33, 18.93], [-9.04, 4.69, 28.84], [-8.25, 6.98, 28.83], [-6.66, 5.15, 28.84], [-5.84, 7.47, 28.83], [-4.77, 8.4, 26.86], [-5.57, 6.07, 26.86], [-7.18, 7.93, 26.86], [-7.98, 5.6, 26.9], [-6.91, 6.53, 24.89], [-6.1, 8.85, 24.89], [-9.32, 6.07, 24.89], [-8.52, -4.6, 24.88], [-9.05, 4.68, 22.9], [-8.25, 7.0, 22.91], [-6.64, 5.14, 22.91], [-5.84, 7.47, 22.91], [-4.78, 8.41, 20.93], [-5.56, 6.08, 20.94], [-7.18, 7.91, 20.93], [-7.97, 5.6, 20.91], [-6.91, 6.51, 18.96], [-6.13, 8.88, 18.96], [-9.3, 6.07, 19.0], [-8.51, -4.62, 18.94], [-10.65, 0.05, 28.84], [-9.85, 2.34, 28.83], [-8.27, 0.51, 28.84], [-7.45, 2.83, 28.83], [-6.37, 3.76, 26.86], [-7.18, 1.43, 26.86], [-8.79, 3.29, 26.86], [-9.59, 0.96, 26.9], [-8.52, 1.89, 24.89], [-7.71, 4.21, 24.89], [-10.92, 1.43, 24.89], [-10.13, 3.75, 24.88], [-10.67, 0.05, 22.91], [-9.85, 2.36, 22.91], [-8.25, 0.49, 22.91], [-7.44, 2.83, 22.91], [-6.38, 3.76, 20.93], [-7.19, 1.44, 20.95], [-8.79, 3.3, 20.92], [-9.58, 0.97, 20.9], [-8.51, 1.9, 18.96], [-7.71, 4.22, 18.92], [-10.92, 1.44, 18.96], [-10.13, 3.74, 18.94], [-1.01, 1.9, 28.84], [-0.21, 4.2, 28.83], [-9.87, -4.13, 28.84], [-9.05, -1.81, 28.83], [-7.98, -0.88, 26.86], [-8.78, -3.21, 26.86], [-10.39, -1.35, 26.86], [-11.2, -3.68, 26.9], [-10.12, -2.75, 24.89], [-9.32, -0.43, 24.89], [-1.28, 3.29, 24.89], [-0.48, 5.61, 24.88], [-1.01, 1.89, 22.91], [-0.21, 4.21, 22.91], [-9.86, -4.13, 22.91], [-9.05, -1.82, 22.91], [-7.97, -0.89, 20.92], [-8.77, -3.21, 20.93], [-10.38, -1.35, 20.95], [-11.2, -3.68, 20.9], [-10.15, -2.74, 18.98], [-9.32, -0.42, 18.96], [-1.27, 3.28, 18.91], [-0.46, 5.61, 18.95], [-5.83, 0.98, 28.84], [-5.03, 3.27, 28.83], [-3.44, 1.43, 28.84], [-2.62, 3.75, 28.83], [-1.55, 4.68, 26.86], [-2.35, 2.36, 26.86], [-3.96, 4.22, 26.86], [-4.77, 1.89, 26.9], [-3.69, 2.82, 24.89], [-2.89, 5.14, 24.89], [-6.1, 2.36, 24.89], [-5.3, 4.68, 24.88], [-5.84, 0.97, 22.91], [-5.04, 3.28, 22.91], [-3.43, 1.43, 22.9], [-2.62, 3.75, 22.92], [-1.54, 4.67, 20.93], [-2.36, 2.37, 20.93], [-3.97, 4.2, 20.94], [-4.76, 1.9, 20.9], [-3.7, 2.82, 18.91], [-2.9, 5.17, 18.99], [-6.09, 2.34, 18.99], [-5.29, 4.7, 18.94]], "relaxed_positions_A": [[-7.51, 4.33, 7.0], [-7.51, -0.0, 8.33], [-3.76, 2.16, 9.65], [-7.51, 4.33, 11.41], [-7.48, -0.02, 12.46], [-2.08, 0.97, 15.96], [-6.01, 3.0, 16.07], [-5.4, -1.34, 16.15], [-0.01, 4.33, 7.0], [-0.01, -0.0, 8.33], [-7.51, -4.33, 9.65], [-0.01, 4.33, 11.41], [0.02, -0.01, 12.39], [-5.83, 7.48, 16.2], [-9.46, -3.1, 16.07], [-9.49, 5.52, 16.14], [-3.76, -2.17, 7.0], [-3.76, 6.49, 8.33], [-0.01, 8.66, 9.65], [-3.76, 10.82, 11.41], [-3.78, 6.54, 12.46], [-9.61, 0.98, 16.08], [-1.79, 9.44, 16.07], [-2.2, 4.99, 16.15], [-7.43, -3.66, 28.84], [-6.64, -1.37, 28.84], [-5.05, 9.79, 28.84], [-4.23, -0.89, 28.83], [-3.16, 0.04, 26.87], [-3.96, -2.28, 26.87], [-5.57, -0.42, 26.86], [-6.37, -2.75, 26.9], [-5.3, -1.82, 24.9], [-4.5, 0.5, 24.9], [-7.71, -2.28, 24.9], [-6.91, 0.04, 24.89], [-7.44, -3.67, 22.9], [-6.64, -1.35, 22.9], [-5.03, 9.79, 22.9], [-4.23, -0.89, 22.92], [-3.17, 0.03, 20.91], [-3.95, -2.27, 20.92], [-5.56, -0.4, 20.92], [-6.38, -2.75, 20.92], [-5.33, -1.84, 18.99], [-4.5, 0.52, 18.89], [-7.71, -2.29, 18.89], [-6.92, 0.05, 18.95], [-2.61, 10.26, 28.84], [-1.81, -0.44, 28.84], [-0.23, 10.72, 28.84], [-10.66, 6.54, 28.83], [-9.59, -5.52, 26.87], [-10.39, 5.15, 26.87], [-0.75, 0.5, 26.86], [-1.55, 11.17, 26.9], [-0.48, 12.1, 24.9], [-10.93, -5.06, 24.9], [-2.89, -1.35, 24.9], [-2.09, 0.97, 24.89], [-2.62, 10.25, 22.9], [-1.82, -0.43, 22.9], [-0.21, 10.71, 22.9], [-10.66, 6.54, 22.92], [-9.61, -5.52, 20.92], [-10.41, 5.15, 20.92], [-0.74, 0.5, 20.91], [-1.55, 11.19, 20.9], [-0.49, 12.1, 18.89], [-10.92, -5.05, 18.89], [-2.88, -1.36, 18.89], [-2.09, 0.97, 19.03], [-4.22, 5.62, 28.84], [-3.42, 7.91, 28.84], [-1.84, 6.08, 28.84], [-1.02, 8.39, 28.83], [-11.19, 2.83, 26.87], [-0.74, 7.0, 26.87], [-2.36, 8.86, 26.86], [-3.16, 6.53, 26.9], [-2.08, 7.46, 24.9], [-1.28, 9.78, 24.9], [-4.49, 7.0, 24.9], [-3.69, 9.32, 24.89], [-4.23, 5.61, 22.9], [-3.43, 7.93, 22.9], [-1.82, 6.07, 22.9], [-1.01, 8.39, 22.92], [-11.2, 2.8, 20.93], [-0.76, 7.0, 20.9], [-2.35, 8.84, 20.91], [-3.15, 6.55, 20.91], [-2.1, 7.46, 18.89], [-1.28, 9.82, 18.97], [-4.47, 7.01, 18.93], [-3.71, 9.32, 18.96], [-9.04, 4.69, 28.84], [-8.24, 6.98, 28.84], [-6.66, 5.15, 28.84], [-5.84, 7.47, 28.83], [-4.76, 8.4, 26.87], [-5.57, 6.07, 26.87], [-7.18, 7.93, 26.86], [-7.98, 5.6, 26.9], [-6.91, 6.53, 24.9], [-6.1, 8.86, 24.9], [-9.31, 6.07, 24.9], [-8.52, -4.6, 24.89], [-9.05, 4.68, 22.9], [-8.25, 7.0, 22.9], [-6.64, 5.15, 22.9], [-5.84, 7.46, 22.92], [-4.78, 8.4, 20.92], [-5.56, 6.08, 20.92], [-7.17, 7.91, 20.92], [-7.97, 5.6, 20.92], [-6.92, 6.51, 18.93], [-6.13, 8.88, 18.93], [-9.29, 6.06, 18.98], [-8.51, -4.61, 18.96], [-10.65, 0.05, 28.84], [-9.85, 2.34, 28.84], [-8.27, 0.51, 28.84], [-7.44, 2.83, 28.83], [-6.37, 3.76, 26.87], [-7.17, 1.43, 26.87], [-8.78, 3.29, 26.86], [-9.59, 0.96, 26.9], [-8.51, 1.89, 24.9], [-7.71, 4.22, 24.9], [-10.92, 1.43, 24.9], [-10.12, 3.75, 24.89], [-10.66, 0.05, 22.9], [-9.84, 2.36, 22.9], [-8.25, 0.49, 22.9], [-7.44, 2.83, 22.92], [-6.38, 3.75, 20.92], [-7.19, 1.44, 20.93], [-8.78, 3.3, 20.9], [-9.59, 0.97, 20.9], [-8.52, 1.88, 18.93], [-7.71, 4.22, 18.9], [-10.92, 1.44, 18.93], [-10.13, 3.74, 18.96], [-1.0, 1.9, 28.84], [-0.21, 4.2, 28.84], [-9.87, -4.13, 28.84], [-9.05, -1.81, 28.83], [-7.98, -0.88, 26.87], [-8.78, -3.21, 26.87], [-10.39, -1.35, 26.86], [-11.2, -3.68, 26.9], [-10.12, -2.75, 24.9], [-9.32, -0.42, 24.9], [-1.28, 3.29, 24.9], [-0.48, 5.61, 24.89], [-1.01, 1.9, 22.9], [-0.21, 4.22, 22.9], [-9.86, -4.13, 22.9], [-9.05, -1.82, 22.92], [-7.97, -0.9, 20.9], [-8.78, -3.2, 20.91], [-10.37, -1.35, 20.93], [-11.2, -3.68, 20.9], [-10.16, -2.76, 18.96], [-9.33, -0.41, 18.93], [-1.27, 3.28, 18.89], [-0.46, 5.61, 18.97], [-5.83, 0.98, 28.84], [-5.03, 3.27, 28.84], [-3.44, 1.44, 28.84], [-2.62, 3.75, 28.83], [-1.55, 4.68, 26.87], [-2.35, 2.36, 26.87], [-3.96, 4.22, 26.86], [-4.77, 1.89, 26.9], [-3.69, 2.82, 24.9], [-2.89, 5.14, 24.9], [-6.1, 2.36, 24.9], [-5.3, 4.68, 24.89], [-5.84, 0.97, 22.9], [-5.04, 3.28, 22.9], [-3.43, 1.43, 22.9], [-2.62, 3.75, 22.92], [-1.54, 4.66, 20.92], [-2.36, 2.37, 20.91], [-3.96, 4.2, 20.92], [-4.76, 1.89, 20.9], [-3.71, 2.82, 18.89], [-2.9, 5.18, 18.98], [-6.08, 2.34, 18.97], [-5.29, 4.69, 18.96]], "largest_force_eV_per_A": 0.034}, "notes_on_the_results": {"warnings": ["The joined cell has rearranged, moving an atom of K in K by 2.8 Å, and another search could end elsewhere."]}, "run_times": ["structure search with the learned potential PET-MAD and D3 (192 atoms): 514 s on 16 vCPUs (AMD EPYC).", "r²SCAN+rVV10 relaxation of a slab in our DFT code, 2 runs (168 to 192 atoms): 157 to 1,150 s each on 16 vCPUs (Intel Xeon).", "r²SCAN+rVV10 single point of a slab in our DFT code (192 atoms): 701 s on 60 vCPUs (Intel Xeon).", "r²SCAN+rVV10 relaxation of a slab in our DFT code (24 atoms): 66 s on 16 vCPUs (Intel Xeon).", "r²SCAN+rVV10 single point of a slab in our DFT code (24 atoms): 139 s on 16 vCPUs (Intel Xeon).", "r²SCAN+rVV10 single point of a slab in our DFT code (168 atoms): 409 s on 16 vCPUs (Intel Xeon)."]}